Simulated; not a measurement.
{"formula": "K3Ca2NpO6", "space_group": "C2/m", "property": "Bader charges", "method": {"name": "r²SCAN+U (U = 1 eV on Np), with Bader's analysis of the density", "program": "our DFT code", "known_error": "In our tests on over 100 crystals, our DFT code's and VASP's mean charges of an element differed by 0.01 e in the median, and by about 0.3 e at most, in perchlorates, where our DFT code's match a calculation with all the electrons."}, "notes": ["A Bader charge is not an oxidation state: in a salt it's usually smaller, and in an alloy it also counts how the atoms share the space.", "Our own script averages the atoms' charges, and gives any maximum of the density on a bond between two like atoms of a non-metal or metalloid to those atoms.", "The values leave out spin–orbit coupling.", "The remaining notes are on the crystal's structure and ground state.", "The ground state's moments on neptunium are the spins alone, without the orbital moments that spin–orbit coupling brings. The real moments on neptunium, and their order, may be quite different, or they may vanish.", "With spin–orbit coupling a gap in r²SCAN+U is usually too narrow, so it needn't be nearer the real one than the gap without.", "r²SCAN+U can choose the wrong magnetic order, or give one to a crystal that really has none."], "caution": "The crystal's structure or ground state is in some doubt; see the notes after the results.", "structure": {"cell": {"a": 6.026, "b": 10.383, "c": 6.465, "beta": 107.84}, "sites": [["K", "2a", 0, 0, 0], ["K", "4g", 0, 0.3279, 0], ["Ca", "4h", 0, 0.1664, 0.5], ["Np", "2d", 0, 0.5, 0.5], ["O", "4i", 0.2571, 0, 0.6884], ["O", "8j", 0.2172, 0.3477, 0.689]], "relaxed_in": "r²SCAN+U (U = 1 eV on Np)", "starting_structure": "a calculated one from the Alexandria database"}, "values": {"mean_charges_e": {"K": 0.81, "Ca": 1.55, "Np": 2.59, "O": -1.35}, "mean_basin_volumes_Å3": {"K": 18.7, "Ca": 12.1, "Np": 15.4, "O": 16.2}}, "ground_state": {"method": "r²SCAN+U", "program": "our DFT code", "energy_above_hull_meV_per_atom": 0, "magnetic_order": "ferromagnetic", "kind_of_order_is_decided_in_this_method": false}, "notes_on_the_results": {"notes": ["The remaining notes are on the crystal's structure and ground state.", "The magnetic order is undecided, since the lowest states are too close to rank with confidence."]}, "run_times": {"this_property": ["Our DFT code, r²SCAN+U single point with Bader charges (12 atoms, 192 k-points, spin-polarised): 22 s on 16 vCPUs (AMD EPYC)."]}}